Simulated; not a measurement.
{"formula": "Cu2ScInO4", "space_group": "P-3m1", "property": "electric field gradients and quadrupole couplings", "method": {"name": "r²SCAN", "program": "dft", "known_error": "In our tests on 74 crystals, 83 quadrupole couplings of various elements lay typically 10% from the measured ones, and within 25% four times in five, though small ones can be far off."}, "notes": ["The gradients are for atoms at rest. Vzz is the tensor's principal value of largest size. A coupling is the size of eQVzz/h, for the isotope's tabulated quadrupole moment Q (Stone, IAEA, INDC(NDS)-0833, 2021). A site's number counts its element's sites in the structure's order.", "Spin–orbit coupling is left out, which can move the gradients at and beside In. In our tests it moved some heavy elements' by next to nothing, and Bi's in Bi₂Se₃ by over half.", "The remaining notes are on the crystal's structure and ground state.", "r²SCAN binds monovalent Cu in oxides too weakly against divalent Cu and the metal, by about 0.1 eV for each Cu atom in our test against measurement. So it makes Cu₂O unstable against CuO and Cu, though the real one is stable.", "r²SCAN puts Cu's and Ag's filled d levels too high, so such a compound's gap is typically 0.8 to 1.5 eV too narrow, and can close."], "structure": {"cell": {"a": 3.26, "c": 11.46}, "sites": [["Cu", "2d", "1/3", "2/3", 0.2455], ["Sc", "1a", 0, 0, 0], ["In", "1b", 0, 0, 0.5], ["O", "2d", "1/3", "2/3", 0.0871], ["O", "2d", "1/3", "2/3", 0.4056]], "relaxed_in": "r²SCAN", "starting_structure": "a calculated one from the Open Quantum Materials Database"}, "values": {"sites": {"Cu": {"Vzz_1e21_V_per_m2": -8.55, "asymmetry": 0.0, "Vzz_axis": "along c (towards a neighbouring O)", "isotope": "63Cu", "quadrupole_coupling_size_MHz": 45.5, "highest_NQR_line_MHz": 22.8}, "Sc": {"Vzz_1e21_V_per_m2": 4.24, "asymmetry": 0.0, "isotope": "45Sc", "quadrupole_coupling_size_MHz": 22.6, "highest_NQR_line_MHz": 4.84}, "In": {"Vzz_1e21_V_per_m2": 6.6, "asymmetry": 0.0, "isotope": "115In", "quadrupole_coupling_size_MHz": 123, "highest_NQR_line_MHz": 20.5}, "O1": {"Vzz_1e21_V_per_m2": 4.05, "asymmetry": 0.0, "isotope": "17O", "quadrupole_coupling_size_MHz": 2.51, "highest_NQR_line_MHz": 0.752}, "O2": {"Vzz_1e21_V_per_m2": 1.93, "asymmetry": 0.0, "isotope": "17O", "quadrupole_coupling_size_MHz": 1.19, "highest_NQR_line_MHz": 0.358}}}, "ground_state": {"method": "r²SCAN", "program": "dft", "energy_above_hull_meV_per_atom": 19, "magnetic_order": "none"}, "notes_on_the_results": {"notes": ["By Löwdin's projections, Cu's d orbitals hold 9.65 electrons, and dxy + dx²−y² − (dxz + dyz)/2 − dz² is +0.31, with z along the axis of Vzz. These counts move charge from anions to cations, so they compare only between sites with like neighbours, and to about 0.03 electron. A positive imbalance makes Vzz more positive, but uneven p orbitals, which aren't counted, often outweigh it."]}, "run_times": {"this_property": ["r²SCAN single point with electric field gradients (8 atoms, 450 k-points): 10 s on 4 vCPUs (AMD EPYC).", "r²SCAN single point (8 atoms, 450 k-points): 12 s on 4 vCPUs (AMD EPYC).", "Together these used 88 vCPU-seconds."]}}